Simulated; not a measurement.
{"material": "P6/mmm YSi₂(10-10) on Fm-3m TaC(100)", "family": "joints between two conductors", "design": {"substrate": "TaC", "film": "YSi2 P6/mmm", "fit": 1}, "method": "One abrupt interface between two stoichiometric slabs in vacuum, at 0 K, with the film strained to the substrate. Indices are on the axes of each space group's standard setting. Each crystal was relaxed beforehand in r²SCAN+rVV10 in VASP. The learned potential PET-MAD ranked its faces and endings, and with D3 chose the arrangement, and but for magnetic metals and some other magnets set the film's thinning and inner displacements and each slab's far face, which DFT holds as they are. r²SCAN+rVV10 in our DFT code (PAW, 480 eV, dipole correction) relaxed up to 6 Å on each side of the interface, and the same atoms of each slab alone, for up to three pairs of endings. The values are those of the pair with the highest work of separation less the cost of its two cuts, which is the potential's less what the bare slabs gain in DFT.", "check_against_measurements": {"summary": "The works were compared with published values for 30 pairs. The 6 pairs of solid elements, whose values rest on estimated surface energies, were 0.27 J/m² off (root mean square), but the 24 of a metal on a carbide, nitride or boride, mostly measured as liquid drops and then raised by 28% (the median by which the solid metals' calculated surface energies exceed their liquids' measured surface tensions), were 1.3 J/m² too high on average, and their differences hardly beat predicting none (1.15 against 1.26 J/m²). The work functions of 41 faces, nearly all of elements, were 0.31 eV off, and 0.11 eV too low on average. Works between other compounds, and the distance, are unchecked. About a fifth of the library was added after this comparison: most of its magnets, ordered alloys and semimetals, every crystal of over 24 atoms, and those with Pr, Nd or a noble gas.", "properties": {"work of separation": {"bar": "missed, with an error in a change of 1.18 J/m², against a bar of 0.45 and 1.44 for predicting no change", "least_change_taken_as_resolved": "1.45 J/m²"}, "contact potential": {"bar": "missed, with an error in a change of 0.41 eV, against a bar of 0.30 and 0.82 for predicting no change", "least_change_taken_as_resolved": "0.45 eV"}}}, "warnings": ["Nothing tests how far the two crystals would react in time, or whether this interface could be grown. Other faces, endings or oxygen contents can give very different values."], "caution": "Some of these results are doubtful; see the notes after them.", "substrate": {"formula": "TaC", "space_group": "Fm-3m", "lattice_lengths_A": [4.455, 4.455, 4.455], "face": "(100)", "cells_in_the_ending": 1, "outer_planes_before_relaxing": "TaC, TaC at 2.2 Å", "on_the_relaxed_bare_face": "each element's outermost atom lies at a depth of 0.0 Å for C and 0.2 Å for Ta", "bare_work_function_eV": 3.53}, "film": {"formula": "YSi2", "space_group": "P6/mmm", "lattice_lengths_A": [4.067, 4.067, 3.975], "face": "(10-10)", "cells_in_the_ending": 1, "outer_planes_before_relaxing": "Si, Y at 1.2 Å, Si at 2.3 Å", "on_the_relaxed_bare_face": "each element's outermost atom lies at a depth of 0.0 Å for Si and 1.1 Å for Y", "note": "The lattice lengths are the unstrained crystal's, and the bare levels the strained film's.", "bare_work_function_eV": 4.53}, "fit": "5 cells of YSi₂(10-10) on 8 of TaC(100), with [2-423] along [001], in 79.4 Å² and 156 atoms; the film is strained by +0.2% and −2.0% in the plane and +1.7% along its normal", "values": {"work_of_separation_J_per_m2": 1.47, "shortest_distance_across_A": 1.87, "contact_potential_eV": 1.0}, "standard_errors": {}, "definitions": {"work_of_separation_J_per_m2": "The energy to part the interface into two relaxed slabs, with the film still strained.", "shortest_distance_across_A": "The shortest distance between an atom of the substrate and one of the film.", "contact_potential_eV": "The film's work function less the substrate's, on the bare faces that join."}, "search": ["the learned potential PET-MAD, with D3's dispersion, relaxed 32 placings, and has a work of separation of 1.59 J/m² for this one", "TaC ends, before relaxing and in one cell of its face, in TaC, TaC at 2.2 Å", "YSi₂ ends, before relaxing and in one cell of its face, in Si, Y at 1.2 Å, Si at 2.3 Å"], "other_endings": [], "bonding": "shortest distance across 1.87 Å (Si–C, the film's atom first); contacts within 1.17 times their covalent radii and 0.7 Å of both atoms' shortest: Si–C 6.3 per nm² at 1.87–2.00 Å, Si–Ta 3.8 per nm² at 2.61–2.67 Å, Y–C 1.3 per nm² at 2.85 Å", "structure": {"cell_A": [[6.301, 6.301, 0.0], [-6.301, 6.301, 0.0], [0.0, 0.0, 40.32]], "symbols": "Ta C Ta C Ta C Ta C Ta C Ta C Ta C Ta C Ta C Ta C Ta C Ta C Ta C Ta C Ta C Ta C Ta C Ta C Ta C Ta C Ta C Ta C Ta C Ta C Ta C Ta C Ta C Ta C Ta C Ta C Ta C Ta C Ta C Ta C Ta C Ta C Ta C Ta C Ta C Ta C Ta C Ta C Ta C Ta C Ta C Ta C Ta C Ta C Si Y Si Si Y Si Si Y Si Si Y Si Si Y Si Si Y Si Si Y Si Si Y Si Si Y Si Si Y Si Si Y Si Si Y Si Si Y Si Si Y Si Si Y Si Si Y Si Si Y Si Si Y Si Si Y Si Si Y Si", "substrate_atoms": 96, "positions_from_the_learned_potential_A": [[-1.57, 4.73, 7.28], [-3.15, 6.3, 7.06], [-3.15, 3.15, 9.42], [-1.57, 4.73, 9.34], [-1.58, 4.73, 11.59], [-0.0, 3.15, 11.59], [3.15, 9.45, 13.8], [-1.57, 4.72, 13.81], [-1.54, 4.74, 16.04], [-3.15, 3.15, 16.04], [3.12, 9.44, 18.16], [-1.57, 4.7, 18.27], [-1.57, 7.88, 7.28], [-3.15, 9.45, 7.06], [-3.15, 6.3, 9.42], [-1.57, 7.88, 9.34], [-1.58, 7.88, 11.59], [-0.0, 6.3, 11.59], [-3.15, 6.3, 13.8], [-1.58, 7.87, 13.83], [-1.56, 7.86, 16.06], [-3.15, 6.28, 16.02], [-3.15, 6.33, 18.12], [-1.6, 7.85, 18.43], [-4.72, 7.88, 7.28], [0.0, 3.15, 7.06], [-6.3, 6.3, 9.42], [-4.72, 7.88, 9.34], [1.58, 1.58, 11.59], [-3.15, 6.3, 11.59], [6.3, 6.3, 13.81], [-4.73, 7.87, 13.8], [-4.74, 7.85, 16.0], [6.29, 6.29, 16.07], [0.04, 0.06, 18.26], [-4.71, 7.87, 18.28], [1.58, 4.73, 7.28], [0.0, 6.3, 7.06], [0.0, 3.15, 9.42], [1.58, 4.73, 9.34], [1.58, 4.73, 11.59], [3.15, 3.15, 11.59], [0.01, 3.15, 13.8], [1.57, 4.73, 13.78], [1.59, 4.74, 15.98], [0.0, 3.15, 16.03], [0.04, 3.11, 18.16], [1.57, 4.73, 18.1], [1.58, 7.88, 7.28], [0.0, 9.45, 7.06], [0.0, 6.3, 9.42], [1.58, 7.88, 9.34], [1.58, 7.88, 11.59], [3.15, 6.3, 11.59], [-0.0, 6.3, 13.82], [1.58, 7.87, 13.82], [1.57, 7.85, 16.05], [0.0, 6.3, 16.07], [0.01, 6.37, 18.26], [1.58, 7.91, 18.34], [-4.72, 4.73, 7.28], [-6.3, 6.3, 7.06], [0.0, 9.45, 9.42], [-4.72, 4.73, 9.34], [1.58, 11.03, 11.59], [3.15, 9.45, 11.59], [-0.0, 9.45, 13.8], [1.57, 11.02, 13.79], [1.53, 11.02, 16.01], [-0.0, 9.44, 16.02], [-0.09, 9.46, 18.15], [1.58, 11.01, 18.15], [-1.57, 11.03, 7.28], [3.15, 6.3, 7.06], [-3.15, 9.45, 9.42], [-1.57, 11.03, 9.34], [4.73, 4.73, 11.59], [-0.0, 9.45, 11.59], [3.15, 3.15, 13.82], [-1.58, 11.02, 13.83], [4.72, 4.75, 16.08], [-3.15, 9.44, 16.06], [-3.14, 9.37, 18.17], [-1.56, 11.01, 18.41], [-1.57, 1.58, 7.28], [-3.15, 3.15, 7.06], [3.15, 6.3, 9.42], [-1.57, 1.58, 9.34], [4.73, 7.88, 11.59], [6.3, 6.3, 11.59], [3.15, 6.29, 13.81], [4.72, 7.88, 13.81], [4.72, 7.84, 16.03], [3.15, 6.3, 16.09], [3.18, 6.24, 18.3], [-1.59, 1.6, 18.21], [1.32, 10.67, 33.26], [-2.46, 5.64, 32.16], [-3.72, 8.16, 30.98], [-4.34, 6.27, 29.74], [-1.83, 7.53, 28.53], [-4.35, 6.27, 27.43], [1.32, 10.68, 26.2], [-2.45, 5.63, 25.05], [-3.67, 8.11, 23.81], [-4.34, 6.25, 22.44], [-1.76, 7.47, 21.14], [-4.59, 5.13, 20.03], [0.06, 6.89, 33.26], [2.58, 8.16, 32.16], [1.32, 10.68, 30.98], [0.7, 8.79, 29.74], [-3.09, 3.75, 28.53], [0.69, 8.79, 27.43], [0.06, 6.9, 26.2], [2.59, 8.15, 25.07], [1.25, 10.76, 23.85], [0.5, 8.92, 22.63], [-3.05, 3.62, 21.83], [1.08, 8.57, 20.25], [-1.2, 3.11, 33.26], [1.32, 4.38, 32.16], [0.06, 6.9, 30.98], [-0.56, 5.01, 29.74], [1.95, 6.27, 28.53], [-0.57, 5.01, 27.43], [-1.2, 3.12, 26.2], [1.33, 4.37, 25.04], [-0.02, 6.99, 23.88], [-0.56, 5.04, 22.68], [1.94, 6.42, 21.85], [-0.95, 4.77, 20.17], [3.84, 5.63, 33.26], [0.06, 0.6, 32.16], [-1.2, 3.12, 30.98], [4.48, 7.53, 29.74], [0.69, 2.49, 28.53], [4.47, 7.53, 27.43], [3.85, 5.64, 26.2], [0.07, 0.6, 25.1], [-1.14, 3.07, 23.89], [4.51, 7.4, 22.7], [0.6, 2.38, 21.6], [4.56, 7.69, 20.15], [-3.72, 8.15, 33.26], [-1.2, 9.42, 32.16], [3.84, 5.64, 30.98], [3.22, 3.75, 29.74], [-0.57, 11.31, 28.53], [3.21, 3.75, 27.43], [-3.72, 8.16, 26.2], [-1.22, 9.43, 25.13], [3.86, 5.46, 23.84], [3.11, 3.64, 22.36], [-0.98, 11.19, 20.99], [1.72, 4.46, 19.96]], "relaxed_positions_A": [[-1.57, 4.73, 7.28], [-3.15, 6.3, 7.06], [-3.15, 3.15, 9.42], [-1.57, 4.73, 9.34], [-1.58, 4.73, 11.59], [0.0, 3.15, 11.59], [3.17, 9.43, 13.9], [-1.58, 4.72, 13.82], [-1.52, 4.77, 16.06], [-3.16, 3.16, 16.08], [3.13, 9.48, 18.16], [-1.56, 4.69, 18.31], [-1.57, 7.88, 7.28], [-3.15, 9.45, 7.06], [-3.15, 6.3, 9.42], [-1.57, 7.88, 9.34], [-1.58, 7.88, 11.59], [0.0, 6.3, 11.59], [-3.13, 6.3, 13.87], [-1.58, 7.88, 13.81], [-1.53, 7.82, 16.03], [-3.15, 6.3, 16.03], [-3.15, 6.39, 18.15], [-1.6, 7.87, 18.45], [-4.72, 7.88, 7.28], [0.0, 3.15, 7.06], [-6.3, 6.3, 9.42], [-4.72, 7.88, 9.34], [1.58, 1.58, 11.59], [-3.15, 6.3, 11.59], [6.27, 6.32, 13.84], [-4.72, 7.88, 13.8], [-4.79, 7.81, 16.01], [6.29, 6.3, 16.11], [0.03, -0.0, 18.36], [-4.73, 7.87, 18.29], [1.58, 4.73, 7.28], [0.0, 6.3, 7.06], [0.0, 3.15, 9.42], [1.58, 4.73, 9.34], [1.58, 4.73, 11.59], [3.15, 3.15, 11.59], [-0.02, 3.14, 13.86], [1.58, 4.72, 13.82], [1.52, 4.8, 16.06], [0.0, 3.14, 16.05], [0.05, 3.07, 18.15], [1.56, 4.73, 18.16], [1.58, 7.88, 7.28], [0.0, 9.45, 7.06], [0.0, 6.3, 9.42], [1.58, 7.88, 9.34], [1.58, 7.88, 11.59], [3.15, 6.3, 11.59], [-0.02, 6.32, 13.83], [1.58, 7.88, 13.83], [1.54, 7.84, 16.09], [0.0, 6.31, 16.08], [-0.02, 6.35, 18.31], [1.59, 7.9, 18.32], [-4.72, 4.73, 7.28], [-6.3, 6.3, 7.06], [0.0, 9.45, 9.42], [-4.72, 4.73, 9.34], [1.58, 11.03, 11.59], [3.15, 9.45, 11.59], [-0.02, 9.44, 13.88], [1.57, 11.02, 13.82], [1.52, 11.09, 16.07], [0.0, 9.46, 16.06], [-0.11, 9.46, 18.19], [1.59, 11.01, 18.24], [-1.57, 11.03, 7.28], [3.15, 6.3, 7.06], [-3.15, 9.45, 9.42], [-1.57, 11.03, 9.34], [4.73, 4.73, 11.59], [0.0, 9.45, 11.59], [3.17, 3.15, 13.9], [-1.58, 11.02, 13.82], [4.77, 4.8, 16.04], [-3.16, 9.45, 16.06], [-3.14, 9.4, 18.14], [-1.57, 11.01, 18.4], [-1.57, 1.58, 7.28], [-3.15, 3.15, 7.06], [3.15, 6.3, 9.42], [-1.57, 1.58, 9.34], [4.73, 7.88, 11.59], [6.3, 6.3, 11.59], [3.18, 6.31, 13.86], [4.72, 7.88, 13.82], [4.74, 7.81, 16.04], [3.14, 6.3, 16.1], [3.2, 6.22, 18.3], [-1.6, 1.58, 18.3], [1.44, 10.65, 33.39], [-2.34, 5.62, 32.29], [-3.61, 8.14, 31.11], [-4.23, 6.25, 29.87], [-1.71, 7.51, 28.66], [-4.24, 6.25, 27.55], [1.44, 10.66, 26.33], [-2.34, 5.62, 25.16], [-3.57, 8.1, 23.91], [-4.23, 6.22, 22.59], [-1.66, 7.42, 21.26], [-4.42, 5.26, 20.12], [0.17, 6.87, 33.39], [2.7, 8.14, 32.29], [1.43, 10.66, 31.11], [0.81, 8.77, 29.87], [-2.98, 3.73, 28.66], [0.81, 8.77, 27.55], [0.18, 6.88, 26.33], [2.7, 8.13, 25.24], [1.39, 10.68, 23.98], [0.66, 8.79, 22.71], [-2.98, 3.53, 21.91], [1.2, 8.4, 20.21], [-1.09, 3.09, 33.39], [1.44, 4.36, 32.29], [0.17, 6.88, 31.11], [-0.45, 4.99, 29.87], [2.07, 6.25, 28.66], [-0.45, 4.99, 27.55], [-1.08, 3.1, 26.33], [1.43, 4.36, 25.18], [0.1, 6.92, 24.0], [-0.49, 5.02, 22.72], [2.1, 6.32, 21.96], [-0.95, 4.72, 20.2], [3.96, 5.61, 33.39], [0.18, 0.58, 32.29], [-1.09, 3.1, 31.11], [4.59, 7.51, 29.87], [0.81, 2.47, 28.66], [4.59, 7.51, 27.55], [3.96, 5.62, 26.33], [0.18, 0.58, 25.23], [-1.04, 3.11, 24.01], [4.6, 7.41, 22.89], [0.68, 2.39, 21.72], [4.6, 7.58, 20.27], [-3.61, 8.13, 33.39], [-1.08, 9.4, 32.29], [3.95, 5.62, 31.11], [3.33, 3.73, 29.87], [-0.45, 11.29, 28.66], [3.33, 3.73, 27.55], [-3.6, 8.14, 26.33], [-1.11, 9.39, 25.22], [3.94, 5.44, 23.99], [3.32, 3.59, 22.48], [-0.54, 11.29, 21.61], [1.67, 4.45, 20.0]], "largest_force_eV_per_A": 0.077}, "notes_on_the_results": {"warnings": ["The joined cell has rearranged, moving an atom of Si in YSi₂ by 1.9 Å, and another search could end elsewhere."]}, "run_times": ["structure search with the learned potential PET-MAD and D3 (156 atoms): 155 s on 16 vCPUs (Intel Xeon).", "r²SCAN+rVV10 relaxation of a slab in our DFT code, 3 runs (60 to 156 atoms): 46 to 628 s each on 16 vCPUs (Intel Xeon).", "r²SCAN+rVV10 single point of a slab in our DFT code, 3 runs (60 to 156 atoms): 34 to 323 s each on 16 vCPUs (AMD EPYC, Intel Xeon)."]}